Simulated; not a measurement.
{"formula": "LiSrAl3N4", "space_group": "P-1", "property": "relaxed structure and ground state", "method": {"name": "BEEF-vdW", "program": "VASP 6.6.1", "in_general": "The crystal is relaxed with density functional theory in VASP, a plane-wave PAW code, using BEEF-vdW, a nonlocal van der Waals functional that was trained on molecules, solids and surfaces, with spin. DFT starts from a learned potential's guess (PET-MAD or PET-OMat) where that lies near the starting structure, and from the starting structure too where the guess goes far. A few collinear magnetic orders are tried wherever a moment survives, and the relaxation keeps the starting symmetry unless such an order lowers it. All this is at 0 K, for perfectly ordered crystals, without zero-point energy, spin–orbit coupling or a Hubbard U. VASP gives the energies, forces and stresses, and our own optimiser moves the atoms and the cell, with the stress corrected for the finite cutoff."}, "values": {"volume_Å3_per_atom": 11.76, "density_g_per_cm3": 3.63, "formation_energy_eV_per_atom": -1.147, "band_gap_eV": 3.09, "least_direct_gap_eV": 3.27, "magnetic_order": "none"}, "structure": {"cell": {"a": 5.886, "b": 7.532, "c": 9.995, "alpha": 83.69, "beta": 76.85, "gamma": 79.61}, "sites": [["Li", "2i", 0.0311, 0.1734, 0.388], ["Li", "2i", 0.2895, 0.3203, 0.8549], ["Sr", "2i", 0.4758, 0.1163, 0.1286], ["Sr", "2i", 0.4948, 0.366, 0.3733], ["Al", "2i", 0.031, 0.9391, 0.1243], ["Al", "2i", 0.0526, 0.4542, 0.6234], ["Al", "2i", 0.064, 0.7034, 0.867], ["Al", "2i", 0.322, 0.0567, 0.6003], ["Al", "2i", 0.3247, 0.5599, 0.1019], ["Al", "2i", 0.3314, 0.7914, 0.3527], ["N", "2i", 0.114, 0.4174, 0.22], ["N", "2i", 0.1264, 0.1453, 0.9958], ["N", "2i", 0.1504, 0.6324, 0.4716], ["N", "2i", 0.1591, 0.9094, 0.7387], ["N", "2i", 0.3015, 0.791, 0.1677], ["N", "2i", 0.331, 0.2951, 0.6438], ["N", "2i", 0.3368, 0.0229, 0.4118], ["N", "2i", 0.349, 0.5685, 0.9076]], "relaxed_in": "BEEF-vdW", "starting_structure": "a calculated one from the Materials Project", "before_relaxation": {"space_group": "P-1", "cell": {"a": 5.885, "b": 7.531, "c": 9.998, "alpha": 83.58, "beta": 76.82, "gamma": 79.55}, "sites": [["Li", "2i", 0.0327, 0.1745, 0.3875], ["Li", "2i", 0.2906, 0.3201, 0.8559], ["Sr", "2i", 0.4762, 0.1165, 0.1283], ["Sr", "2i", 0.4975, 0.3653, 0.3737], ["Al", "2i", 0.0309, 0.9382, 0.1246], ["Al", "2i", 0.052, 0.4543, 0.6234], ["Al", "2i", 0.0642, 0.7037, 0.867], ["Al", "2i", 0.3211, 0.0572, 0.6], ["Al", "2i", 0.3244, 0.559, 0.1023], ["Al", "2i", 0.3319, 0.7915, 0.3521], ["N", "2i", 0.1137, 0.4163, 0.2202], ["N", "2i", 0.1263, 0.1449, 0.9961], ["N", "2i", 0.1512, 0.6319, 0.4711], ["N", "2i", 0.1591, 0.9097, 0.7389], ["N", "2i", 0.302, 0.7906, 0.1673], ["N", "2i", 0.3308, 0.2953, 0.644], ["N", "2i", 0.338, 0.0226, 0.4116], ["N", "2i", 0.3492, 0.5691, 0.9077]]}}, "notes_on_the_results": {"notes": ["Relaxed LiSrAl₃N₄: space group P-1, 36 atoms in the primitive cell, 11.76 Å³ per atom, 3.63 g/cm³", "Neighbours: Li1 and Li2 have 4 N (3 at 1.99 to 2.11 and 1 at 2.37 to 2.39 Å) [LiN₄, with angles of 88 to 122°]. Sr1 and Sr2 have 8 N at 2.66 to 3.01 Å [SrN₈ cube]. Al1 and Al4 have 4 N at 1.87 to 1.98 Å and 2 Al at 2.63 to 2.66 Å [AlN₄, with angles of 94 to 119°]. Al2, Al3, Al5 and Al6 have 4 N at 1.89 to 1.98 Å and 1 Al at 2.65 to 2.67 Å [AlN₄, with angles of 93 to 119°]. N1 and N5 have 3 Al at 1.88 to 1.91 Å, 1 Li at 2.37 to 2.39 Å and 2 Sr at 2.78 to 3.01 Å. N2, N3, N4, N6, N7 and N8 have 3 Al at 1.87 to 1.98 Å, 1 Li at 1.99 to 2.11 Å and 2 Sr at 2.66 to 2.91 Å. The shortest Li–Al distance is 2.73 Å, Sr–Al 3.12 Å, Sr–Sr 3.20 Å, Li–Sr 3.24 Å and Li–Li 3.26 Å.", "Formation energy: −1.147 eV per atom, from bcc Li (space group Im-3m), fcc Sr (space group Fm-3m), fcc Al (space group Fm-3m) and N₂ molecules.", "Magnetism: no moments survive from a start with parallel spins.", "Band gap (BEEF-vdW): 3.09 eV, indirect, from a point near k = (0.13, 0.33, 0.5) to the zone-boundary point k = (0.5, 0.5, 0.5). The least direct gap is 3.27 eV, at a point near k = (0.21, 0.39, 0.54). Here k is in the reciprocal axes of the conventional cell."]}, "run_times": {"this_calculation": ["The learned potential PET-MAD, first guess at the structure, which DFT may not use (36 atoms): 16 s on 4 vCPUs (AMD EPYC).", "VASP, BEEF-vdW single point, 2 runs (36 atoms): 5.0 min (12 k-points, spin-polarised, light settings) and 7.5 min (60 k-points) on 32 vCPUs (AMD EPYC).", "The learned potential PET-OMat, finite-difference Hessian to precondition DFT's relaxation (36 atoms): 22 s on 4 vCPUs (AMD EPYC).", "VASP, BEEF-vdW relaxation (36 atoms, 12 k-points, 4 steps): 5.6 min on 32 vCPUs (AMD EPYC).", "VASP, BEEF-vdW single point with band energies (36 atoms, 24 k-points, bands at 200 k-points): 10 min on 32 vCPUs (AMD EPYC).", "Together these used 15 vCPU-hours."]}}